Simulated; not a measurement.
{"step": "AlH(acac)* → Al(acac)* + H*", "abbreviations": {"acac": "acetylacetonate, C5H7O2"}, "face": "Pt(111)", "about": "Part of a network of reactions for the thermal atomic layer deposition of Pt on itself. The slab was cut from the crystal at rev-vdW-DF2's lattice (a = 3.954 Å), and is 6.8 Å thick, with its lowest 50% of atoms held. In rev-vdW-DF2's tests of this slab with Cl, CO and an adatom, a finer k-mesh than the energies' moved an energy of adsorption by up to 0.02 eV (1.5%), a wider cell (where the site was the same) by 0.03 eV (1.7%), and more held layers by 0.04 eV (2.7%), where the percentages are of those energies' mean size.", "method": "Plane-wave PAW DFT in our DFT code. rev-vdW-DF2 made the structures and vibrations, from starts that learned potentials proposed, and r²SCAN+rVV10, optB88-vdW and RPBE are single points on those structures. optB88-vdW is close kin to rev-vdW-DF2, so their agreement shows little, and RPBE has no dispersion, so it binds large fragments too weakly. A star marks what is adsorbed. Each fragment is alone in its cell on a clean face, where a film that grows is crowded and rough. Energies are electronic, with no zero-point energy unless they say so. The slab is Pt76, with its lowest 38 atoms held, in a cell of 1.29 nm² by 25 Å, with a dipole correction. Its k-mesh is 2×2 shifted for structures and 3×3 shifted for energies, which are extrapolated from a Gaussian smearing of 0.2 eV. Each energy had a search for lower electronic states. rev-vdW-DF2's also tested for a magnet, and the other methods have spin only where it found one. Wavenumbers are with the slab held still, so by the reduced mass the stretch of a bond to one of its atoms is too low, by up to about half where that atom is much the lighter. Reactants and products are each at their lowest found, and apart, from runs that aren't among those timed here. Atoms count as bonded within 1.22 times the sum of their covalent radii plus 0.1 Å, and hollows of different stacking aren't told apart.", "search": "The learned potential PET-MAD began 18 scans and 40 guesses with the bonds half made, and refined the lowest, which it also tried at 24 other places. Another learned potential climbed from 32 copies of the lowest tops. DFT tried 2 of the lowest paths, and a lower one may exist. Moves between sites and conformers are taken to be faster than the step. One calculator jumped between all these structures, which is the likely cause of any warning on its trajectory's energy.", "known_errors": ["Against 15 barriers of small molecules on Ru, Rh, Ir and NiAl, derived from measurements (three are those of functionals that match molecular beams, one of them RPBE), the mean absolute error was 0.41 eV (46% of the mean size) in rev-vdW-DF2, 0.50 (55%) in r²SCAN+rVV10, 0.35 (39%) in optB88-vdW and 0.16 (18%) in RPBE. On average rev-vdW-DF2 put the 7 from the gas 0.56 eV (77%) too low, the 5 splittings on the surface 0.29 eV (31%) too low and the 3 recombinations 0.28 eV (22%) too high. In rev-vdW-DF2, 29 differences between them of over 0.2 eV (0.87 on average) were 58% off, and 86% had the right sign. So rev-vdW-DF2 missed our pass mark (0.2 eV and 25%, with differences under 50% off and 85% right in sign). RPBE met it. Trends between faces are barely tested. No measured case had a halogen, a precursor or a large ligand, or was on Mo or a silicide.", "In all 26 whole reactions that were checked against tabulated enthalpies (of metal halides, carbonyls and RuO₄), all four methods put the way from the gaseous precursor to the film too far uphill, by a mean 1.6 to 1.9 eV a molecule (47% to 57% of the mean size). Their spread doesn't show this error, and how it's shared among the steps is unknown.", "A random 162 steps were searched again on PET-MAD alone, about three times as hard and from another seed. In rev-vdW-DF2 its top was over 0.1 eV lower (about 14% of a typical barrier) in 24, and that much higher in 11. Only 10 of the lower ones were converged saddles that lead to the products, and those were at most 0.5 eV lower.", "As a test of the program alone, VASP made r²SCAN+rVV10 single points on the same structures for 1099 steps of smaller fragments without spin. Its barriers differed from our DFT code's by a mean 0.004 eV (0.6% of their mean size), and by at most 0.03."], "outcome": "On the lowest proposed path DFT found no saddle, and its start relaxed straight to the products. The top is no stationary point: DFT relaxed it with its reacting coordinates held where PET-MAD's path was highest, and with springs on any other bond within the adsorbate that was about to part.", "reaction_energy_eV": {"rev-vdW-DF2": -0.96, "r²SCAN+rVV10": -1.0, "optB88-vdW": -0.89, "RPBE": -1.66, "range": "0.77 eV, 68% of their mean size (0.11 eV without RPBE)", "signs": "agree"}, "in_rev-vdW-DF2": {"apart": {"AlH(acac)*": "Al to 1 Pt; C to 1 Pt (×2)", "Al(acac)*": "Al to 3 Pt", "H*": "H to 3 Pt"}, "along_the_path": {"top": {"eV_against_the_top_on_the_structures_mesh": 0.0, "parting_Al1–H16_Å": 2.67, "bonded": "Al to 3 Pt; H to 1 Pt"}, "after": {"eV_against_the_top_on_the_structures_mesh": -0.02, "parting_Al1–H16_Å": 2.23, "bonded": "Al to 3 Pt; H to 1 Pt"}}, "at_the_top": {"bonds_to_the_slab_Å": {"Al1–Pt(s)": [2.44, 2.46, 2.63], "H16–Pt(s)": [1.6]}, "own_bonds_Å": {"C2–C6": 1.49, "Al1–O7": 1.83, "C6–O7": 1.3, "C6–C8": 1.4, "C8–C10": 1.4, "C10–C11": 1.49, "Al1–O15": 1.81, "C10–O15": 1.3}, "bader_charge_e": 1.43, "bader_charges_e": {"Al1": 2.31, "C2": 0.02, "C6": 0.72, "O7": -1.29, "C8": -0.04, "C10": 0.71, "C11": 0.02, "O15": -1.3}, "work_function_eV": {"clean": 5.95, "with_it": 4.55}, "d_band_centre_of_the_bonded_atoms_when_clean_eV": -2.18, "largest_move_of_a_slab_atom_Å": 0.19, "wavenumbers_cm-1": "392i 15 25 36 59 86 120 136 148 165 186 249 270 289 369 396 412 537 548 621 638 701 788 933 937 1001 1007 1012 1016 1169 1287 1333 1345 1350 1407 1412 1425 1428 1512 1525 1946 2921 2926 2998 2998 3058 3059 3122", "structure_Å": "Al1 0.00 0.00 1.94; C2 2.69 -1.83 4.31; H3 3.20 -2.24 3.42; H4 2.62 -2.60 5.08; H5 3.30 -0.98 4.66; C6 1.35 -1.34 3.87; O7 1.37 -0.29 3.11; C8 0.17 -2.00 4.23; H9 0.23 -2.89 4.84; C10 -1.10 -1.52 3.88; C11 -2.35 -2.20 4.32; H12 -2.83 -2.65 3.43; H13 -2.17 -2.98 5.07; H14 -3.06 -1.46 4.72; O15 -1.28 -0.47 3.13; H16 1.18 2.33 1.42; Pt(s) -1.81 -0.11 0.02; Pt(s) 0.80 -1.29 0.01; Pt(s) 0.47 1.61 0.17"}}, "notes": ["In rev-vdW-DF2, r²SCAN+rVV10, optB88-vdW, RPBE the top lies below the reactants or the products, so the barrier is at least the rise to the higher of those."], "doubts": ["Some of these results are doubtful; see the notes after them."], "notes_on_the_results": {"doubts": ["AlH(acac)* has a pose 0.86 eV lower in rev-vdW-DF2 that counts as broken, though its Al–H distance is only 2.22 Å, so its energy depends on where a bond is taken to end."]}, "run_times": ["a search for a fragment's poses with the learned potential PET-MAD (92 atoms): 1,228 s on 16 vCPUs (AMD EPYC).", "a search for a step's saddles with the learned potential PET-MAD (92 atoms): 1,429 s on 16 vCPUs (Intel Xeon).", "rev-vdW-DF2 search for a saddle and its ends in our DFT code, with the learned potential PET-MAD choosing the steps, 2 runs (92 atoms): 462 to 2,298 s each on 16 vCPUs (AMD EPYC, Intel Xeon).", "rev-vdW-DF2 relaxation of a slab in our DFT code (76 atoms): 85 s on 16 vCPUs (Intel Xeon).", "rev-vdW-DF2 single point on a slab in our DFT code, with a search for lower electronic states, 3 runs (76 to 92 atoms): 26 to 886 s each on 16 vCPUs (AMD EPYC).", "r²SCAN+rVV10 single point on a slab in our DFT code, with a search for lower electronic states, 2 runs (76 to 92 atoms): 201 to 342 s each on 16 vCPUs (AMD EPYC).", "optB88-vdW single point on a slab in our DFT code, with a search for lower electronic states, 2 runs (76 to 92 atoms): 106 to 212 s each on 16 vCPUs (AMD EPYC, Intel Xeon).", "RPBE single point on a slab in our DFT code, with a search for lower electronic states, 2 runs (76 to 92 atoms): 85 to 88 s each on 16 vCPUs (AMD EPYC, Intel Xeon).", "searches for saddles and their ends with a learned potential, and not DFT (92 atoms): 18 s on one shared H100.", "rev-vdW-DF2 force constants of an adsorbate by finite differences in our DFT code, 3 runs (92 atoms): 908 to 998 s each on 16 vCPUs (AMD EPYC, Intel Xeon)."]}